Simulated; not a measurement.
{"formula": "Cu3N", "space_group": "Pm-3m", "property": "point defect", "of": {"defect": "interstitial Li"}, "method": {"name": "HSE06 supercell at one k-point, with the atoms held where r²SCAN left them after a search in PBEsol, and corrected for its size", "program": "VASP 6.6.1, with our DFT code for the band gap and the permittivities, and pydefect 0.10.1 for the correction", "known_error": "This sort of defect wasn't checked systematically, but donors' levels deeper than 0.1 eV were 0.3 eV from measured ones on average, and anion vacancies' 0.5 eV."}, "notes": ["Charges from +1 to −1 were calculated, in a supercell of 64 atoms whose images lie 10.7 Å apart. There, at one mean-value k-point, away from Γ, VASP relaxed four defect structures with PBEsol, and then, with r²SCAN, the best at each charge that the defect held. A relaxation stops, often at its first step in the second functional, once it is predicted to gain under 4 meV more in the first or 8 meV in the second, and that gain is counted. One that runs out of steps may have up to 50 meV left. The size correction (after Kumagai and Oba) uses a static permittivity of 12.9.", "Only the nearest neighbours are listed, so longer bonds may be left out.", "A shallow level's depth isn't the hybrid's own, since the model takes its mass and permittivity from the study in r²SCAN."], "caution": "Some of these results are doubtful; see the notes after them.", "structure": {"cell": {"a": 3.788}, "sites": [["Cu", "3c", 0, 0.5, 0.5], ["N", "1b", 0.5, 0.5, 0.5]], "relaxed_in": "r²SCAN", "starting_structure": "a measured one from the Crystallography Open Database"}, "values": {"host_band_gap_eV": 0.87, "stable_charges": [1, 0], "transition_levels": [{"charges": "+1/0", "above_valence_band_eV": 0.85, "below_conduction_band_eV": 0.02, "kind": "shallow donor"}]}, "ground_state": {"method": "r²SCAN", "program": "our DFT code", "energy_above_hull_meV_per_atom": 242, "magnetic_order": "none"}, "notes_on_the_results": {"notes": ["VASP then ran HSE06 on two of the defect's structures and on the perfect cell, with the atoms held. Those are the states that were stable in r²SCAN or might become so, and the hybrid hasn't tested any other charge. The valence-band top is the perfect cell's highest level, moved by r²SCAN's step from its k-point to the true top, and the gap of 0.9 eV is HSE06's by our DFT code.", "As the Fermi level rises through the gap, the defect's charge goes from +1 to 0. (+1/0) is shallow: no deeper state of its electron was found, and a hydrogen-like model with a calculated band mass of 0.22 free-electron masses binds it by roughly 0.018 eV. No negative state was found to be stable in the gap.", "Counting from the valence-band top, the study from r²SCAN's energies, in the same gap, has (+1/0) shallow, about 0.018 eV from the conduction-band bottom by a hydrogen-like model.", "At a charge of +1, it has 12 Cu at 2.69 Å and 1 N at 3.28 Å.", "In HSE06 some of the charge is in a band at a charge of 0, so that state is left out.", "These further numbers aren't settled. A state at a charge of 0 isn't counted, since some of the charge is in a band. If it is counted, then by HSE06's own states, at +1 and 0, (+1/0) lies 0.55 eV inside the conduction band. The energy of so spread an electron depends on the cell. At its one k-point, the perfect crystal's lowest empty level lies 0.97 eV above the conduction-band bottom, and the electron gains up to 0.15 eV by exchange with itself.", "The remaining notes are on the crystal's structure and ground state.", "Learned potentials relaxed some other structures of this formula and put them higher, and DFT didn't calculate them, so one may still be lower.", "In r²SCAN, a gap as narrow as this crystal's is often half the real one, or less."]}, "run_times": {"this_property": ["Our DFT code, r²SCAN single point (4 atoms, 256 k-points): 4 s on 4 vCPUs (AMD EPYC).", "Our DFT code, HSE06 single point with band energies (4 atoms, 256 k-points, bands at 1 k-point): 12 s on 16 vCPUs (AMD EPYC).", "Our DFT code, HSE06 single point (4 atoms, 256 k-points): 6 s on 16 vCPUs (AMD EPYC).", "Our DFT code, r²SCAN single point with band energies (4 atoms, 500 k-points, bands at 4 k-points): 5 s on 4 vCPUs (AMD EPYC).", "Our DFT code, r²SCAN DFPT Γ-point phonons, permittivity and Born charges with their ground state (4 atoms, 500 k-points, 5,324-point k-mesh for the density and further k-points of its own for the field's response): 89 s on 4 vCPUs (Intel Xeon).", "pydefect, finite-size charge corrections, 5 runs: 2 to 3 s each on 4 vCPUs (AMD EPYC), summing to 14 s.", "Its runs, timed or not, include those on the perfect crystal, and the semilocal search for the defect's structures."]}}